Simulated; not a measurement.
{"formula": "Y2Mo4O15", "space_group": "P2_1/c", "property": "relaxed structure and ground state", "method": {"name": "PBE0", "program": "dft", "in_general": "The crystal is relaxed with density functional theory in a plane-wave PAW code, using PBE0, a hybrid functional with a quarter of exact exchange, with spin. DFT starts from a learned potential's guess (PET-MAD or PET-OMat) where that lies near the starting structure, and from the starting structure too where the guess goes far. A few collinear magnetic orders are tried wherever a moment survives, and the relaxation keeps the starting symmetry unless such an order lowers it. All this is at 0 K, for perfectly ordered crystals, without zero-point energy, spin–orbit coupling, a Hubbard U or long-range dispersion forces. Here r²SCAN relaxes each crystal first and searches its magnetic orders. PBE0 then relaxes it again on a coarser k-mesh, and its energy is corrected to the usual mesh by the change that r²SCAN shows between the two. In HSE06, where we tested it, that leaves an error of about 2 meV per atom in an insulator, and up to 20 in a metal. Where both functionals give a crystal no moments and a gap of over 0.15 eV, and r²SCAN shows that the coarser mesh displaces its structure, that is corrected in the same way."}, "values": {"volume_Å3_per_atom": 16.2, "density_g_per_cm3": 3.91, "formation_energy_eV_per_atom": -2.457, "band_gap_eV": 5.72, "least_direct_gap_eV": 5.8, "magnetic_order": "none"}, "structure": {"cell": {"a": 6.91, "b": 9.575, "c": 10.635, "beta": 104.82}, "sites": [["Y", "4e", 0.2931, 0.0239, 0.7253], ["Mo", "4e", 0.12, 0.0921, 0.1553], ["Mo", "4e", 0.4221, 0.7428, 0.9908], ["O", "2a", 0, 0, 0], ["O", "4e", 0.041, 0.026, 0.2855], ["O", "4e", 0.115, 0.2277, 0.6495], ["O", "4e", 0.2659, 0.6375, 0.3848], ["O", "4e", 0.2853, 0.6509, 0.0815], ["O", "4e", 0.3701, 0.0492, 0.185], ["O", "4e", 0.3858, 0.1671, 0.9], ["O", "4e", 0.4719, 0.1282, 0.5997]], "relaxed_in": "PBE0", "starting_structure": "a measured one from the Crystallography Open Database", "before_relaxation": {"space_group": "P2_1/c", "cell": {"a": 6.819, "b": 9.591, "c": 10.53, "beta": 105.59}, "sites": [["Y", "4e", 0.2874, 0.023, 0.7232], ["Mo", "4e", 0.1211, 0.0951, 0.1561], ["Mo", "4e", 0.4183, 0.7432, 0.9887], ["O", "2a", 0, 0, 0], ["O", "4e", 0.0547, 0.028, 0.2933], ["O", "4e", 0.1112, 0.2242, 0.6464], ["O", "4e", 0.2545, 0.6345, 0.3824], ["O", "4e", 0.2776, 0.6528, 0.0796], ["O", "4e", 0.3781, 0.0569, 0.1832], ["O", "4e", 0.3824, 0.1682, 0.8995], ["O", "4e", 0.4782, 0.127, 0.6028]]}}, "measured": ["Measured at an unlisted temperature: a = 6.819 Å, b = 9.591 Å, c = 10.530 Å and β = 105.59° (Laufer et al., New Journal of Chemistry, 2013; COD 7054112). The relaxed volume is 2.5% larger. In the measured cell, the relaxed fractional coordinates put every atom within 0.11 Å of its measured place."], "notes_on_the_results": {"notes": ["Relaxed Y₂Mo₄O₁₅: space group P2_1/c, 42 atoms in the primitive cell, 16.20 Å³ per atom, 3.91 g/cm³", "Neighbours: Y has 7 O at 2.26 to 2.38 Å. Mo1 and Mo2 have 4 O at 1.72 to 1.87 Å [MoO₄ tetrahedron, angles 104 to 116°]. O1 has 2 Mo at 1.87 Å (180° apart). O2, O3, O4, O5, O6, O7 and O8 have 1 Mo at 1.72 to 1.77 Å and 1 Y at 2.26 to 2.38 Å. The shortest Y–Mo distance is 3.58 Å and Mo–Mo 3.74 Å.", "Formation energy: −2.457 eV per atom, from hcp Y (space group P6_3/mmc, ferromagnetic in the lowest state that our search found in PBE0, unlike the real metal), bcc Mo (space group Im-3m) and O₂ molecules.", "Magnetism: no moments.", "r²SCAN had relaxed the crystal to 15.93 Å³ per atom.", "Band gap (PBE0): 5.72 eV, indirect, from the zone-boundary point k = (0.5, 0, 0) to Γ. The least direct gap is 5.80 eV, at a point near k = (0.08, 0, −0.04). On this structure r²SCAN's gap is 3.90 eV, and its least direct gap is 3.98 eV. Here k is in the reciprocal axes of the conventional cell."]}, "run_times": {"this_calculation": ["The learned potential PET-MAD, first guess at the structure, which DFT may not use (42 atoms): 17 s on 4 vCPUs (AMD EPYC).", "r²SCAN single point, 3 runs (42 atoms): from 14 s (6 k-points) to 1.8 min (60 k-points) on 4 vCPUs, summing to 2.9 min.", "r²SCAN single point (42 atoms, 60 k-points): 35 s on 16 vCPUs (Intel Xeon).", "r²SCAN relaxation (42 atoms, 20 k-points, 5 steps): 42 s on 4 vCPUs (Intel Xeon 6975P-C).", "PBE0 relaxation (42 atoms, 6 k-points, 7 steps): 1.9 min on 16 vCPUs (AMD EPYC).", "r²SCAN single point with band energies, 3 runs (42 atoms, 16 k-points): from 9 s (bands at 10 k-points) to 40 s (bands at 47 k-points) on 16 vCPUs, summing to 66 s.", "PBE0 single point with band energies (42 atoms, 12 k-points, bands at 3 k-points): 67 s on 32 vCPUs (Intel Xeon).", "Together these used 1.8 vCPU-hours."]}}